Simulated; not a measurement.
{"fragment": "CHCNH2", "formula": "C2H3N", "face": "θ-CuAl₂(101)", "about": "Part of a network of reactions for the thermal atomic layer deposition of CuAl2 on itself. The slab was cut from the crystal at rev-vdW-DF2's lattice (a = 6.044, c = 4.870 Å), and is 6.3 Å thick, with its lowest 42% of atoms held and Al and Cu outermost. In rev-vdW-DF2 its surface energy is 20% above that of the lowest face that was tried, (001), at chemical potentials midway between those of the film's equilibria with its two neighbouring solids. In rev-vdW-DF2's tests of this slab with Cl, CO and an adatom, a finer k-mesh than the energies' moved an energy of adsorption by up to 0.03 eV (2.5%), a wider cell (where the site was the same) by 0.01 eV (1.1%), and more held layers by 0.11 eV (10.4%), where the percentages are of those energies' mean size. By rev-vdW-DF2's static energies this ending would take up more Al even at the film's Al-poor limit, so a lone fragment here binds to a face that would probably be partly covered. The film is taken to be this form of the crystal, though it may grow in another, or be amorphous.", "method": "Plane-wave PAW DFT. rev-vdW-DF2 made the structures and vibrations, from starts that learned potentials proposed, and r²SCAN+rVV10, optB88-vdW and RPBE are single points on those structures. optB88-vdW is close kin to rev-vdW-DF2, so their agreement shows little, and RPBE has no dispersion, so it binds large fragments too weakly. A star marks what is adsorbed. Each fragment is alone in its cell on a clean face, where a film that grows is crowded and rough. Energies are electronic, with no zero-point energy unless they say so. The slab is Al48Cu24, with its lowest 30 atoms held, in a cell of 1.41 nm² by 22.5 Å, with a dipole correction. Its k-mesh is 2×2 shifted for structures and 3×3 shifted for energies, which are extrapolated from a Gaussian smearing of 0.2 eV. Each energy had a search for lower electronic states. rev-vdW-DF2's also tested for a magnet, and the other methods have spin only where it found one. Free molecules and solids were relaxed in rev-vdW-DF2 too, in cells and meshes of their own, and each method has one cutoff for them and the slab. Atoms count as bonded within 1.22 times the sum of their covalent radii plus 0.1 Å, and hollows of different stacking aren't told apart. Wavenumbers are with the slab held still, so by the reduced mass the stretch of a bond to one of its atoms is too low, by up to about half where that atom is much the lighter.", "search": "The learned potential PET-MAD relaxed 112 starts, which were made by docking it at random sites. It then tried 64 changes to the lowest. Another learned potential relaxed 144 more starts. DFT relaxed 4 of the proposed structures.", "known_errors": ["Against 9 binding energies of H, O and small molecules on Ru, Rh and Ir, derived from measurements, the mean absolute error was 0.33 eV (29% of the mean size) in rev-vdW-DF2, 0.49 (43%) in r²SCAN+rVV10, 0.33 (29%) in optB88-vdW and 0.29 (25%) in RPBE. In rev-vdW-DF2, all of them were too strong. RPBE's error is mostly that of NH₃ and two alkanes, which it binds too weakly or not at all. In rev-vdW-DF2, 7 differences between them of over 0.2 eV (0.61 on average) were 25% off, and 100% had the right sign. So rev-vdW-DF2 missed our pass mark (0.2 eV and 25%, with differences under 50% off and 85% right in sign). Trends between faces are barely tested. No measured case had a halogen, a precursor or a large ligand, or was on Mo or a compound.", "A random 75 early fragments were searched again, about three times as hard and from another seed. In rev-vdW-DF2 that found a state over 0.1 eV lower (3% of a mean formation energy) in 6 of them, by at most 0.8 eV. The larger ones among them had had about 50 to 65 starts on PET-MAD, where later ones have 112."], "adsorption_energy_eV": {"reaction": "CHCNH2(g) → CHCNH2*", "rev-vdW-DF2": -2.52, "r²SCAN+rVV10": -2.75, "optB88-vdW": -2.55, "RPBE": -1.83, "range": "0.92 eV, 38% of their mean size (0.23 eV without RPBE)", "signs": "agree"}, "formation_energy_eV": {"reaction": "2 CH4(g) + NH3(g) → CHCNH2* + 4 H2(g)", "rev-vdW-DF2": 2.57, "r²SCAN+rVV10": 2.84, "optB88-vdW": 2.49, "RPBE": 3.42, "range": "0.93 eV, 33% of their mean size (0.35 eV without RPBE)", "signs": "agree"}, "desorption": {"about": "Whole, by detailed balance with an ideal gas, assuming that every collision sticks with no barrier, on 15 sites a nm². It may react sooner. The adsorbate's atoms vibrate harmonically on a rigid slab, with imaginary modes and those under 50 cm⁻¹ raised to that, which understates the entropy of what is loosely bound.", "°C": [200, 300, 400], "rev-vdW-DF2_zero_point_change_on_adsorbing_eV": 0.09, "free_energy_of_adsorption_at_10_Pa_eV": {"rev-vdW-DF2": [-1.13, -0.85, -0.57], "r²SCAN+rVV10": [-1.36, -1.08, -0.8], "optB88-vdW": [-1.15, -0.87, -0.6], "RPBE": [-0.44, -0.16, 0.12]}, "log10_rate_constant_per_s": {"rev-vdW-DF2": [-7.9, -3.4, -0.3], "r²SCAN+rVV10": [-10.3, -5.4, -2.0], "optB88-vdW": [-8.2, -3.6, -0.4], "RPBE": [-0.5, 2.7, 4.9], "range": [9.8, 8.1, 6.9], "range_without_RPBE": [2.4, 2.0, 1.7]}}, "in_rev-vdW-DF2": {"bonded": "C to 1 Al and 1 Cu; C to 1 Al", "bonds_to_the_slab_Å": {"C1–Al(s)": [1.97], "C1–Cu(s)": [2.14], "C3–Al(s)": [2.04]}, "own_bonds_Å": {"C1–H2": 1.1, "C1–C3": 1.4, "C3–N4": 1.35, "N4–H5": 1.02, "N4–H6": 1.02}, "bader_charge_e": -1.32, "bader_charges_e": {"C1": -0.83, "H2": 0.0, "C3": -0.11, "N4": -1.15, "H5": 0.39, "H6": 0.38}, "work_function_eV": {"clean": 4.6, "with_it": 4.17}, "d_band_centre_of_the_bonded_atoms_when_clean_eV": -3.3, "largest_move_of_a_slab_atom_Å": 0.27, "wavenumbers_cm-1": "76 174 245 282 312 394 399 588 644 806 1033 1118 1245 1389 1590 2930 3407 3528", "poses_and_their_eV_above_it_on_the_structures_mesh": [["C to 1 Al and 1 Cu; C to 1 Al", 0.0], ["C to 1 Al and 1 Cu; C to 1 Al", 0.06], ["C to 1 Al and 1 Cu (×2); N to 1 Al", 0.11], ["C to 1 Al and 1 Cu; C to 1 Al", 0.2]], "structure_Å": "C1 0.00 0.00 1.36; H2 -0.50 -0.25 2.31; C3 1.40 -0.01 1.34; N4 2.13 -0.32 2.43; H5 3.15 -0.32 2.39; H6 1.70 -0.57 3.32; Cu(s) 0.22 -1.44 -0.20; Al(s) -0.98 0.96 -0.04; Al(s) 2.30 0.36 -0.45"}, "run_times": ["a search for a fragment's poses with the learned potential PET-MAD (78 atoms): 412 s on 16 vCPUs (AMD EPYC).", "relaxations with a learned potential, and not DFT (78 atoms): 8 s on one shared H100.", "rev-vdW-DF2 relaxation of a slab, 5 runs (72 to 78 atoms): 53 to 174 s each on 16 vCPUs (AMD EPYC, Intel Xeon).", "rev-vdW-DF2 single point on a slab, with a search for lower electronic states, 3 runs (72 to 78 atoms): 18 to 276 s each on 16 vCPUs (AMD EPYC, Intel Xeon).", "r²SCAN+rVV10 single point on a slab, with a search for lower electronic states, 2 runs (72 to 78 atoms): 152 to 215 s each on 16 vCPUs (Intel Xeon).", "optB88-vdW single point on a slab, with a search for lower electronic states, 2 runs (72 to 78 atoms): 28 to 38 s each on 16 vCPUs (AMD EPYC).", "RPBE single point on a slab, with a search for lower electronic states, 2 runs (72 to 78 atoms): 21 to 34 s each on 16 vCPUs (AMD EPYC).", "rev-vdW-DF2 force constants of an adsorbate by finite differences in the DFT code (78 atoms): 514 s on 16 vCPUs (Intel Xeon)."]}